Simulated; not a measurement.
{"material": "BaZr₀.₂₅Sn₀.₇₅O₃/SrSnO₃ on BaZr₀.₂₅Sn₀.₇₅O₃(001)", "family": "junctions of perovskite oxides", "design": {"substrate": "BaZr0.25Sn0.75O3", "face": "001", "first": "BaZr0.25Sn0.75O3", "second": "SrSnO3"}, "junction": "BaZr₀.₂₅Sn₀.₇₅O₃/SrSnO₃ on BaZr₀.₂₅Sn₀.₇₅O₃(001)", "structure": "perovskite", "substrate": "BaZr₀.₂₅Sn₀.₇₅O₃", "face": "(001)", "method": {"program": "dft", "version": "0.2.0 for most permittivities and relaxations of superlattices", "settings": "PAW at 520 eV. Each layer is relaxed in r²SCAN as a strained bulk crystal. Its band edges are those of a dielectric-dependent hybrid, which is PBE0 with its share of exact exchange set once to the inverse of the layer's electronic permittivity in r²SCAN. r²SCAN adds the shifts from a finer k-mesh and from spin–orbit coupling. The potentials at the atoms of an r²SCAN superlattice line up the two layers, whose middles are held while the interfaces relax, and the barriers are the mean of its two interfaces'."}, "check_against_measurements": {"summary": "The barrier for holes was compared with five measured junctions (Schafranek et al., 2011; Treske et al., 2015; Baniecki et al., 2017; Kim et al., 2019; Hoffmann et al., 2026), which are too few for a verdict. Two of the five are photoemission values that their authors think 0.3 and 0.4 eV too small, and two more junctions were left out since laboratories disagree. Its mean error was 0.58 eV in a value, more than the measured values' mean size of 0.34 eV, and 0.43 eV in a change between two junctions, which beats predicting no change (0.73 eV) only through one of the five. Two barriers calculated as 1.1 eV were measured as 0.16 and 0.30 eV, and one calculated as −0.54 eV as 0.15 eV. HSE06, which hadn't been chosen beforehand, did better on the same five, with 0.37 eV in a value and 0.16 eV in a change. The barrier for electrons did worse than predicting no change, with a mean error of 1.2 eV on six junctions, whose values were derived from valence offsets and gaps, or from tunnelling fits that their authors call underestimates (Kim et al., 2017 and 2019; Cho et al., 2021). Alloys and the gaps are unchecked.", "properties": {"barrier for holes": {"bar": "missed, with too few cases, an error in a change of 0.43 eV, against a bar of 0.35 and 0.73 for predicting no change, and an error in a value of 0.58 eV, against a bar of 0.17", "least_change_taken_as_resolved": "0.75 eV"}}, "failed": {"barrier for electrons": "an error in a change of 0.83 eV, against a bar of 0.13 and 0.27 for predicting no change"}}, "warnings": "An alloy is one small ordered cell, the interfaces are undoped, and the atoms don't vibrate. Whether a layer could be grown, or would relax its strain, separate or take another structure, is untested. Each bulk layer keeps a centre of inversion, so a ferroelectric is calculated unpolarised. The superlattice's free planes can polarise. In five junctions with a titanate, barring their moves in the plane changed the r²SCAN line-up by up to 0.05 eV. Relaxed in the DFT code's r²SCAN, eleven alloys' lattice constants lay from 0.1% below to 0.8% above the interpolated ones, so an alloy's strains can be out by that much. Two B cations in equal amounts are in rock-salt order, whose gap may be far from a random alloy's. The layers share an AO plane at one interface and a BO₂ plane at the other, and the barriers are the mean of the two. Those planes leave no charge even where the cations' valences differ, so any electron gas is left out.", "definitions": "The barrier for electrons is the second layer's conduction edge less the first's, and that for holes is the first's valence edge less the second's. Of the four methods, the last is the result, and the only one that the check against measurements speaks of. The substrate only sets the lattice in the plane. Strain is positive under tension, against a lattice that in an alloy is interpolated linearly between calculated ones.", "barriers_from_the_first_layer_into_the_second_eV": {"r²SCAN": {"electrons": -0.822, "holes": 0.003}, "HSE06": {"electrons": -0.898, "holes": 0.009}, "dielectric-dependent hybrid": {"electrons": -0.882, "holes": 0.084}, "that hybrid with spin–orbit coupling": {"electrons": -0.884, "holes": 0.09}}, "calculated_alignment": "between straddling and staggered, as one barrier is under 0.1 eV", "layers": [{"material": "BaZr₀.₂₅Sn₀.₇₅O₃", "is_an_ordered_model_of_an_alloy": true, "strains_along_the_cell_vectors_in_the_plane_percent": [0.0, 0.0], "principal_strains_in_the_plane_percent": [0.0, 0.0], "strain_along_the_growth_percent": -0.03, "mean_bonds_A": {"Zr–O": 2.091, "Sn–O": 2.069}, "mean_B_O_B_angles_degrees": {"in the plane": 180.0, "across the plane": 180.0}, "electronic_permittivity_r2scan": 4.28, "share_of_exact_exchange": 0.234, "orbitals_of_the_edges_r2scan": {"valence": {"O 2p": 1.0}, "conduction": {"O 2s": 0.209, "O 2p": 0.183, "Zr 5s": 0.028, "Zr 4d": 0.007, "Sn 5s": 0.5, "Ba 5s": 0.009, "Ba 6s": 0.058}}, "gap_eV": {"r²SCAN": 3.115, "HSE06": 4.066, "dielectric-dependent hybrid": 4.645, "that hybrid with spin–orbit coupling": 4.646}, "structure_before_relaxing_A": {"symbols": ["O", "O", "O", "O", "O", "O", "O", "O", "O", "O", "O", "O", "Zr", "Sn", "Sn", "Sn", "Ba", "Ba", "Ba", "Ba"], "cell": [[5.868, 0.0, 0.0], [0.0, 5.868, 0.0], [0.0, 0.0, 8.299]], "positions": [[1.3203, 1.6137, -0.207465], [4.2543, 1.3203, 0.207465], [1.6137, 4.5477, -0.207465], [4.5477, 4.2543, 0.207465], [0.293414, 0.0, 2.07475], [2.640586, 2.934, 2.07475], [1.3203, 1.6137, 4.356965], [4.2543, 1.3203, 3.942035], [1.6137, 4.5477, 4.356965], [4.5477, 4.2543, 3.942035], [-0.293414, 0.0, 6.22425], [3.227414, 2.934, 6.22425], [0.0, 0.0, 0.0], [2.934, 2.934, 0.0], [0.0, 0.0, 4.1495], [2.934, 2.934, 4.1495], [2.934, 0.0, 2.07475], [0.0, 2.934, 2.07475], [2.934, 0.0, 6.22425], [0.0, 2.934, 6.22425]]}, "structure_after_relaxing_A": {"symbols": ["O", "O", "O", "O", "O", "O", "O", "O", "O", "O", "O", "O", "Zr", "Sn", "Sn", "Sn", "Ba", "Ba", "Ba", "Ba"], "cell": [[5.868, 0.0, 0.0], [0.0, 5.868, 0.0], [-2.6e-05, -2.3e-05, 8.296614]], "positions": [[1.477197, 1.477112, 8.296171], [4.390861, 1.477228, 0.000635], [1.477113, 4.390749, 8.295979], [4.390777, 4.390864, 0.000443], [0.000749, -0.000104, 2.096222], [2.932994, 2.934155, 2.085956], [1.46819, 1.468084, 4.148935], [4.399895, 1.468196, 4.147519], [1.468079, 4.399781, 4.149096], [4.399785, 4.399893, 4.147679], [5.867226, 8.1e-05, 6.200393], [2.934981, 2.933822, 6.210659], [-0.0, 0.0, 0.0], [2.934, 2.934, 0.0], [-1.3e-05, -1.2e-05, 4.148307], [2.933987, 2.933988, 4.148307], [2.933842, -2.5e-05, 2.09527], [2.8e-05, 2.934008, 2.095267], [2.934132, 2e-06, 6.201344], [-5.3e-05, 2.933969, 6.201347]]}}, {"material": "SrSnO₃", "is_an_ordered_model_of_an_alloy": false, "strains_along_the_cell_vectors_in_the_plane_percent": [2.53, 2.53], "principal_strains_in_the_plane_percent": [2.53, 2.53], "strain_along_the_growth_percent": -1.78, "mean_bonds_A": {"Sn–O": 2.083}, "mean_B_O_B_angles_degrees": {"in the plane": 160.2, "across the plane": 154.8}, "electronic_permittivity_r2scan": 4.09, "share_of_exact_exchange": 0.245, "orbitals_of_the_edges_r2scan": {"valence": {"O 2p": 0.992, "Sr 4p": 0.005}, "conduction": {"O 2s": 0.22, "O 2p": 0.238, "Sn 5s": 0.444, "Sr 4s": 0.007, "Sr 5s": 0.091}}, "gap_eV": {"r²SCAN": 2.296, "HSE06": 3.177, "dielectric-dependent hybrid": 3.847, "that hybrid with spin–orbit coupling": 3.852}, "structure_before_relaxing_A": {"symbols": ["O", "O", "O", "O", "O", "O", "O", "O", "O", "O", "O", "O", "Sn", "Sn", "Sn", "Sn", "Sr", "Sr", "Sr", "Sr"], "cell": [[5.868, 0.0, 0.0], [0.0, 5.868, 0.0], [0.0, 0.0, 7.973397]], "positions": [[1.3203, 1.6137, -0.199324], [4.2543, 1.3203, 0.199324], [1.6137, 4.5477, -0.199324], [4.5477, 4.2543, 0.199324], [0.293417, 0.0, 1.993349], [2.640583, 2.934, 1.993349], [1.3203, 1.6137, 4.186022], [4.2543, 1.3203, 3.787375], [1.6137, 4.5477, 4.186022], [4.5477, 4.2543, 3.787375], [-0.293417, 0.0, 5.980048], [3.227417, 2.934, 5.980048], [0.0, 0.0, 0.0], [2.934, 2.934, 0.0], [0.0, 0.0, 3.986698], [2.934, 2.934, 3.986698], [2.934, 0.0, 1.993349], [0.0, 2.934, 1.993349], [2.934, 0.0, 5.980048], [0.0, 2.934, 5.980048]]}, "structure_after_relaxing_A": {"symbols": ["O", "O", "O", "O", "O", "O", "O", "O", "O", "O", "O", "O", "Sn", "Sn", "Sn", "Sn", "Sr", "Sr", "Sr", "Sr"], "cell": [[5.868, 0.0, 0.0], [0.0, 5.868, 0.0], [0.0, 0.0, 7.950182]], "positions": [[1.321171, 1.610471, 7.650788], [4.255171, 1.323529, 0.299395], [1.612829, 4.544471, 7.650788], [4.546829, 4.257529, 0.299395], [0.434434, 0.095446, 1.987546], [2.499566, 3.029446, 1.987546], [1.321171, 1.610471, 4.274486], [4.255171, 1.323529, 3.675697], [1.612829, 4.544471, 4.274486], [4.546829, 4.257529, 3.675697], [5.433566, -0.095446, 5.962637], [3.368434, 2.838554, 5.962637], [0.0, 0.0, -0.0], [2.934, 2.934, -0.0], [0.0, 0.0, 3.975091], [2.934, 2.934, 3.975091], [2.966725, -0.149238, 1.987546], [-0.032725, 2.784762, 1.987546], [2.901275, 0.149238, 5.962637], [0.032725, 3.083238, 5.962637]]}}], "superlattice": {"thicknesses_A": {"BaZr₀.₂₅Sn₀.₇₅O₃": 22.8, "SrSnO₃": 25.8}, "atoms_held": [1, 3, 6, 8, 11, 14, 17, 20, 23, 26, 29, 31, 34, 36, 39, 42, 45, 48, 51, 53, 56, 59, 63, 66, 70, 73, 76, 79, 82, 85, 89, 92, 95, 98, 102, 105, 108, 111, 115, 118], "structure_before_relaxing_A": {"symbols": ["O", "O", "O", "O", "O", "O", "O", "O", "O", "O", "O", "O", "O", "O", "O", "O", "O", "O", "O", "O", "O", "O", "O", "O", "O", "O", "O", "O", "O", "O", "O", "O", "O", "Zr", "Zr", "Zr", "Sn", "Sn", "Sn", "Sn", "Sn", "Sn", "Sn", "Sn", "Ba", "Ba", "Ba", "Ba", "Ba", "Ba", "Ba", "Ba", "Ba", "Ba", "Ba", "O", "O", "O", "O", "O", "O", "O", "O", "O", "O", "O", "O", "O", "O", "O", "O", "O", "O", "O", "O", "O", "O", "O", "O", "O", "O", "O", "O", "O", "O", "O", "O", "O", "O", "O", "O", "O", "O", "O", "Sn", "Sn", "Sn", "Sn", "Sn", "Sn", "Sn", "Sn", "Sn", "Sn", "Sn", "Sn", "Sn", "Sr", "Sr", "Sr", "Sr", "Sr", "Sr", "Sr", "Sr", "Sr", "Sr", "Sr", "Sr", "Sr"], "cell": [[5.868, 0.0, 0.0], [0.0, 5.868, 0.0], [-7.1e-05, -6.3e-05, 48.65378]], "positions": [[1.477151, 1.477072, 48.653337], [1.477197, 1.477112, 8.296171], [1.477171, 1.477089, 16.592785], [4.390835, 1.477205, 8.297249], [4.390809, 1.477182, 16.593863], [1.477067, 4.390709, 48.653145], [1.477113, 4.390749, 8.295979], [1.477087, 4.390726, 16.592593], [4.390751, 4.390841, 8.297057], [4.390725, 4.390818, 16.593671], [0.000749, 5.867896, 2.096222], [0.000723, 5.867873, 10.392836], [0.000697, 5.86785, 18.68945], [2.932994, 2.934155, 2.085956], [2.932968, 2.934132, 10.38257], [2.932942, 2.934109, 18.679184], [1.46819, 1.468084, 4.148935], [1.468164, 1.468061, 12.445549], [1.468138, 1.468038, 20.742163], [4.399895, 1.468196, 4.147519], [4.399869, 1.468173, 12.444133], [4.399843, 1.46815, 20.740747], [1.468079, 4.399781, 4.149096], [1.468053, 4.399758, 12.44571], [1.468027, 4.399735, 20.742324], [4.399785, 4.399893, 4.147679], [4.399759, 4.39987, 12.444293], [4.399733, 4.399847, 20.740907], [5.867226, 8.1e-05, 6.200393], [5.8672, 5.8e-05, 14.497007], [2.934981, 2.933822, 6.210659], [2.934955, 2.933799, 14.507273], [2.934929, 2.933776, 22.803887], [-0.0, 0.0, -0.0], [5.867974, 5.867977, 8.296614], [5.867948, 5.867954, 16.593228], [2.933974, 2.933977, 8.296614], [2.933948, 2.933954, 16.593228], [5.867987, 5.867988, 4.148307], [5.867961, 5.867965, 12.444921], [5.867935, 5.867942, 20.741535], [2.933987, 2.933988, 4.148307], [2.933961, 2.933965, 12.444921], [2.933935, 2.933942, 20.741535], [2.933842, 5.867975, 2.09527], [2.933816, 5.867952, 10.391884], [2.93379, 5.867929, 18.688498], [2.8e-05, 2.934008, 2.095267], [2e-06, 2.933985, 10.391881], [-2.4e-05, 2.933962, 18.688495], [2.934132, 2e-06, 6.201344], [2.934106, 5.867979, 14.497958], [5.867947, 2.933969, 6.201347], [5.867921, 2.933946, 14.497961], [5.867895, 2.933923, 22.794575], [1.3211, 1.610408, 24.50384], [1.3211, 1.610408, 32.454022], [1.3211, 1.610408, 40.404204], [4.2551, 1.323466, 25.102629], [4.2551, 1.323466, 33.052811], [4.2551, 1.323466, 41.002993], [4.255171, 1.323529, 0.299395], [1.612758, 4.544408, 24.50384], [1.612758, 4.544408, 32.454022], [1.612758, 4.544408, 40.404204], [4.546758, 4.257466, 25.102629], [4.546758, 4.257466, 33.052811], [4.546758, 4.257466, 41.002993], [4.546829, 4.257529, 0.299395], [0.434363, 0.095383, 26.79078], [0.434363, 0.095383, 34.740962], [0.434363, 0.095383, 42.691144], [2.499495, 3.029383, 26.79078], [2.499495, 3.029383, 34.740962], [2.499495, 3.029383, 42.691144], [1.3211, 1.610408, 29.07772], [1.3211, 1.610408, 37.027902], [1.3211, 1.610408, 44.978084], [4.2551, 1.323466, 28.478931], [4.2551, 1.323466, 36.429113], [4.2551, 1.323466, 44.379295], [1.612758, 4.544408, 29.07772], [1.612758, 4.544408, 37.027902], [1.612758, 4.544408, 44.978084], [4.546758, 4.257466, 28.478931], [4.546758, 4.257466, 36.429113], [4.546758, 4.257466, 44.379295], [5.433495, 5.772491, 22.815689], [5.433494, 5.772491, 30.765871], [5.433494, 5.772491, 38.716053], [5.433494, 5.772491, 46.666235], [3.368363, 2.838491, 30.765871], [3.368363, 2.838491, 38.716053], [3.368363, 2.838491, 46.666235], [5.867929, 5.867937, 24.803234], [5.867929, 5.867937, 32.753416], [5.867929, 5.867937, 40.703598], [2.933929, 2.933937, 24.803234], [2.933929, 2.933937, 32.753416], [2.933929, 2.933937, 40.703598], [2.934, 2.934, -0.0], [5.867929, 5.867937, 28.778325], [5.867929, 5.867937, 36.728507], [5.867929, 5.867937, 44.678689], [2.933929, 2.933937, 28.778325], [2.933929, 2.933937, 36.728507], [2.933929, 2.933937, 44.678689], [2.966653, 5.718699, 26.79078], [2.966653, 5.718699, 34.740962], [2.966654, 5.718699, 42.691144], [5.835204, 2.784699, 26.79078], [5.835204, 2.784699, 34.740962], [5.835204, 2.784699, 42.691144], [2.901204, 0.149175, 22.815689], [2.901204, 0.149175, 30.765871], [2.901204, 0.149175, 38.716053], [2.901204, 0.149175, 46.666235], [0.032654, 3.083175, 30.765871], [0.032654, 3.083175, 38.716053], [0.032654, 3.083175, 46.666235]]}, "structure_after_relaxing_A": {"symbols": ["O", "O", "O", "O", "O", "O", "O", "O", "O", "O", "O", "O", "O", "O", "O", "O", "O", "O", "O", "O", "O", "O", "O", "O", "O", "O", "O", "O", "O", "O", "O", "O", "O", "Zr", "Zr", "Zr", "Sn", "Sn", "Sn", "Sn", "Sn", "Sn", "Sn", "Sn", "Ba", "Ba", "Ba", "Ba", "Ba", "Ba", "Ba", "Ba", "Ba", "Ba", "Ba", "O", "O", "O", "O", "O", "O", "O", "O", "O", "O", "O", "O", "O", "O", "O", "O", "O", "O", "O", "O", "O", "O", "O", "O", "O", "O", "O", "O", "O", "O", "O", "O", "O", "O", "O", "O", "O", "O", "O", "Sn", "Sn", "Sn", "Sn", "Sn", "Sn", "Sn", "Sn", "Sn", "Sn", "Sn", "Sn", "Sn", "Sr", "Sr", "Sr", "Sr", "Sr", "Sr", "Sr", "Sr", "Sr", "Sr", "Sr", "Sr", "Sr"], "cell": [[5.868, 0.0, 0.0], [0.0, 5.868, 0.0], [-7.1e-05, -6.3e-05, 48.65378]], "positions": [[1.447711, 1.522974, 48.488071], [1.477197, 1.477112, 8.296171], [1.473779, 1.478854, 16.565412], [4.390835, 1.477205, 8.297249], [4.389286, 1.480413, 16.630316], [1.518436, 4.434334, 48.480155], [1.477113, 4.390749, 8.295979], [1.474203, 4.391547, 16.556886], [4.390751, 4.390841, 8.297057], [4.389575, 4.389474, 16.62331], [0.121707, 5.869201, 2.11237], [0.000723, 5.867873, 10.392836], [0.091428, 5.857033, 18.692485], [2.787568, 2.943395, 2.095297], [2.932968, 2.934132, 10.38257], [2.822952, 2.946974, 18.681532], [1.473844, 1.464292, 4.216846], [1.468164, 1.468061, 12.445549], [1.494502, 1.443315, 20.860673], [4.402163, 1.476704, 4.099553], [4.399869, 1.468173, 12.444133], [4.403507, 1.469575, 20.607387], [1.459473, 4.394903, 4.220673], [1.468053, 4.399758, 12.44571], [1.496824, 4.430761, 20.887631], [4.391581, 4.407161, 4.102828], [4.399759, 4.39987, 12.444293], [4.394134, 4.411538, 20.636833], [5.830389, 0.002628, 6.20431], [5.8672, 5.8e-05, 14.497007], [2.974311, 2.934057, 6.215214], [2.934955, 2.933799, 14.507273], [3.160484, 2.848654, 22.769954], [-0.017815, 0.019595, 0.014654], [5.867974, 5.867977, 8.296614], [5.877077, 5.86772, 16.595825], [2.933974, 2.933977, 8.296614], [2.926137, 2.935818, 16.593094], [5.876453, 5.871033, 4.156042], [5.867961, 5.867965, 12.444921], [5.860507, 5.87185, 20.747966], [2.921719, 2.937271, 4.156424], [2.933961, 2.933965, 12.444921], [2.948389, 2.940943, 20.737024], [2.939564, 5.872007, 2.113759], [2.933816, 5.867952, 10.391884], [2.934961, 5.871471, 18.694006], [-0.007858, 2.941206, 2.116103], [2e-06, 2.933985, 10.391881], [-0.003928, 2.935806, 18.678584], [2.937162, 0.001588, 6.207725], [2.934106, 5.867979, 14.497958], [5.8639, 2.935251, 6.208116], [5.867921, 2.933946, 14.497961], [5.881252, 2.951772, 22.763391], [1.403253, 1.534971, 24.600478], [1.3211, 1.610408, 32.454022], [1.319852, 1.6108, 40.401468], [4.314018, 1.354846, 25.045107], [4.2551, 1.323466, 33.052811], [4.254655, 1.320343, 41.001738], [4.357356, 1.447815, 0.171033], [1.634537, 4.541577, 24.525082], [1.612758, 4.544408, 32.454022], [1.615128, 4.544363, 40.399166], [4.532844, 4.277481, 25.042498], [4.546758, 4.257466, 33.052811], [4.549644, 4.254531, 41.001362], [4.43044, 4.364522, 0.162403], [0.410593, 0.050973, 26.793034], [0.434363, 0.095383, 34.740962], [0.438889, 0.092124, 42.679317], [2.527852, 3.040438, 26.787449], [2.499495, 3.029383, 34.740962], [2.50044, 3.032885, 42.684275], [1.313414, 1.61632, 29.054856], [1.3211, 1.610408, 37.027902], [1.314305, 1.615145, 44.961081], [4.25074, 1.317779, 28.468881], [4.2551, 1.323466, 36.429113], [4.246442, 1.307436, 44.385988], [1.614993, 4.54414, 29.080135], [1.612758, 4.544408, 37.027902], [1.625597, 4.549521, 44.969877], [4.554493, 4.247036, 28.487042], [4.546758, 4.257466, 36.429113], [4.559364, 4.240254, 44.393462], [5.5574, 5.877325, 22.777533], [5.433509, 5.777096, 30.765985], [5.433494, 5.772491, 38.716053], [5.523498, 5.820426, 46.641011], [3.366697, 2.829387, 30.765382], [3.368363, 2.838491, 38.716053], [3.320521, 2.857303, 46.652688], [5.898044, 5.847599, 24.796422], [5.867929, 5.867937, 32.753416], [5.86901, 5.865886, 40.697547], [2.937539, 2.922078, 24.796876], [2.933929, 2.933937, 32.753416], [2.934392, 2.932277, 40.700469], [2.947838, 2.951335, 0.017315], [5.863947, 5.863643, 28.778243], [5.867929, 5.867937, 36.728507], [5.877851, 5.857898, 44.657916], [2.938579, 2.937499, 28.776646], [2.933929, 2.933937, 36.728507], [2.928486, 2.924871, 44.670779], [2.96053, 5.737747, 26.751199], [2.966653, 5.718699, 34.740962], [2.969777, 5.710235, 42.68803], [5.84963, 2.788439, 26.795359], [5.835204, 2.784699, 34.740962], [5.835687, 2.776927, 42.687928], [2.945105, 0.070064, 22.742564], [2.8999, 0.151455, 30.76054], [2.901204, 0.149175, 38.716053], [2.938898, 0.112944, 46.666995], [0.033391, 3.082523, 30.763109], [0.032654, 3.083175, 38.716053], [0.012257, 3.037053, 46.667775]]}}, "run_times": ["r²SCAN relaxation of a strained layer in the DFT code, 4 runs (20 atoms): 31 to 61 s each on 16 vCPUs (Intel Xeon).", "r²SCAN bands and permittivity of a strained layer in the DFT code, 2 runs (20 atoms): 114 to 158 s each on 16 vCPUs (Intel Xeon).", "r²SCAN, HSE06, dielectric-dependent hybrid and spin–orbit levels of a strained layer in the DFT code, 2 runs (20 atoms): 106 to 163 s each on 16 vCPUs (AMD EPYC).", "r²SCAN relaxation of the superlattice (120 atoms): 340 s on 16 vCPUs (Intel Xeon)."]}